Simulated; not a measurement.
{"material": "amorphous Ga₀.₆Sr₀.₄O₁.₃ on GaN", "family": "amorphous insulators on GaN and silicon carbide", "design": {"channel": "GaN", "host": "Ga", "guest": "Sr", "share": 0.4, "nitrogen": 0}, "what": "one cell of amorphous Ga₀.₆Sr₀.₄O₁.₃", "formula": "Ga30Sr20O65", "method": "Quenched from the melt with the learned potential PET-MAD, which also gave the vibrations, and relaxed with its cell in r²SCAN (our DFT code). The gap with vibrations is from one snapshot, so its difference from the gap at rest is noisy. A gap is at Γ. It passes over one filled level for every 20 anions, and up to as many empty ones that are spread over fewer than ten atoms. The optical permittivity is from r²SCAN in VASP.", "check_against_measurements": {"summary": "Barriers for holes were compared with 18 photoemission values from three groups, mostly of simple oxides on GaN. A change of insulator within one group's values was 0.63 eV off, against 1.03 eV for predicting no change, but among the metal oxides alone it was hardly better than predicting no change. Barriers for electrons failed the same check (1.6 eV off, no better than no change), and oxynitrides, the interface's own dipole and the other properties are unchecked.", "properties": {"barrier for holes": {"bar": "missed, with an error in a change of 0.63 eV, where 0.5 was allowed and predicting no change gives 1.03", "least_change_taken_as_resolved": "0.65 eV"}}, "failed": {"barrier for electrons": "an error in a change of 1.63 eV, against a bar of 0.50 and 1.60 for predicting no change"}}, "known_limit": "Against 12 measured cases on GaN and SiC, ten of this method's conduction edges were within about 0.8 eV, as often high as low. MgO's was about 3 eV too low, and that of an oxide of Al and Ti 1.5 eV too high. So a change in the barrier for electrons between insulators was no better than predicting none.", "caveats": ["By our own rule, a cell is partly crystallised if its cations' strongest Bragg peak is over half a perfect crystal's. Glassy ones have 0.15 to 0.4 of it, and some lie between.", "The hybrid's gaps of these glasses can miss those of real films by about 2 eV either way. Silica's is 9.9 eV against a measured 8.9 (Afanas'ev and Stesmans, 2000), and MgO's barriers on GaN are 2.3 eV for holes and 0.1 for electrons, against a measured 1.2 and 2.8 (Supardan and colleagues, 2019)."], "quench_ps": 14.1, "partly_crystallised": false, "density_g_cm3": 4.614, "optical_permittivity_zz": 3.142, "gap_ev": {"r2scan": 2.888, "hse06": 3.921, "dielectric_dependent_pbe0": 5.289, "dielectric_dependent_pbe0_with_vibrations": 5.0}, "cations": {"Ga": {"anions_around": 4.1, "median_bond_angstrom": 1.856}, "Sr": {"anions_around": 6.35, "median_bond_angstrom": 2.578}}, "largest_force_left_ev_angstrom": 0.059, "structure_from_learned_potential": {"lattice_angstrom": [[12.089, 0.0, 0.0], [0.0, 12.089, 0.0], [0.0, 0.0, 12.089]], "sites_fractional": [["Ga", 0.7517, 0.5759, 0.1219], ["O", 0.2276, 0.0912, 0.7258], ["O", 0.2565, 0.4791, 0.4294], ["O", 0.4925, 0.5638, 0.548], ["O", 0.6038, 0.6151, 0.1528], ["O", 0.2964, 0.8358, 0.4519], ["Ga", 0.3994, 0.7745, 0.8052], ["Ga", 0.3474, 0.3634, 0.3553], ["O", 0.667, 0.8461, 0.5871], ["Sr", 0.6104, 0.526, 0.3768], ["O", 0.1418, 0.0037, 0.3359], ["O", 0.0235, 0.3987, 0.3369], ["Sr", 0.3577, 0.0862, 0.8774], ["Sr", 0.7132, 0.33, 0.865], ["Sr", 0.915, 0.6018, 0.3301], ["O", 0.7768, 0.4777, 0.2349], ["O", 0.5736, 0.1687, 0.214], ["Sr", 0.4746, 0.777, 0.5375], ["Sr", 0.4118, 0.3708, 0.8536], ["O", 0.5718, 0.739, 0.3591], ["Ga", 0.5134, 0.7168, 0.2204], ["Ga", 0.8131, 0.8189, 0.0828], ["O", 0.4029, 0.3408, 0.4979], ["O", 0.7815, 0.2335, 0.0724], ["Ga", 0.9391, 0.3092, 0.7098], ["Ga", 0.0054, 0.6599, 0.6075], ["O", 0.6195, 0.0194, 0.0173], ["O", 0.7238, 0.4186, 0.4972], ["O", 0.6964, 0.7898, 0.9786], ["O", 0.8996, 0.2947, 0.562], ["O", 0.848, 0.4323, 0.7389], ["O", 0.0838, 0.611, 0.7277], ["Sr", 0.8057, 0.0774, 0.9582], ["O", 0.1727, 0.9047, 0.6394], ["Ga", 0.3058, 0.9922, 0.6365], ["Ga", 0.5711, 0.5719, 0.6807], ["O", 0.5244, 0.7042, 0.7473], ["O", 0.5421, 0.0221, 0.5943], ["O", 0.467, 0.8554, 0.9162], ["Ga", 0.9126, 0.8559, 0.7835], ["Ga", 0.1537, 0.1621, 0.3206], ["O", 0.8653, 0.6783, 0.1163], ["Sr", 0.9153, 0.5691, 0.891], ["O", 0.7938, 0.9487, 0.8008], ["O", 0.5777, 0.4691, 0.7883], ["O", 0.2304, 0.8615, 0.1303], ["Ga", 0.6946, 0.832, 0.3402], ["Ga", 0.1512, 0.4808, 0.3127], ["O", 0.9846, 0.9845, 0.7236], ["O", 0.26, 0.4249, 0.2175], ["Ga", 0.526, 0.1245, 0.078], ["Ga", 0.2048, 0.7789, 0.5589], ["Ga", 0.1122, 0.3287, 0.8829], ["Sr", 0.2195, 0.7412, 0.2892], ["O", 0.9681, 0.7683, 0.8883], ["Ga", 0.2344, 0.5948, 0.7255], ["O", 0.4327, 0.4755, 0.0314], ["O", 0.3904, 0.977, 0.2959], ["Ga", 0.1241, 0.9909, 0.7745], ["Ga", 0.3625, 0.4828, 0.5502], ["Ga", 0.3897, 0.5046, 0.1702], ["O", 0.163, 0.9613, 0.914], ["Ga", 0.5794, 0.8737, 0.0251], ["O", 0.8815, 0.1961, 0.7939], ["O", 0.0975, 0.1894, 0.1825], ["O", 0.3941, 0.8955, 0.709], ["O", 0.6734, 0.1361, 0.7595], ["O", 0.4357, 0.2079, 0.7231], ["O", 0.7176, 0.8633, 0.196], ["O", 0.0147, 0.4027, 0.9634], ["O", 0.0737, 0.7417, 0.4963], ["O", 0.8197, 0.0419, 0.5692], ["O", 0.4845, 0.8408, 0.1388], ["O", 0.8028, 0.7538, 0.4173], ["O", 0.6392, 0.1949, 0.5218], ["Sr", 0.2487, 0.2539, 0.61], ["Ga", 0.9742, 0.2863, 0.4254], ["O", 0.8435, 0.2302, 0.3598], ["Sr", 0.1535, 0.7699, 0.962], ["Sr", 0.0068, 0.9767, 0.5155], ["Sr", 0.2919, 0.2571, 0.1122], ["O", 0.2961, 0.6725, 0.609], ["O", 0.3012, 0.4609, 0.6912], ["Sr", 0.6043, 0.9128, 0.7692], ["Sr", 0.5682, 0.6104, 0.9455], ["O", 0.9218, 0.5606, 0.5327], ["O", 0.8976, 0.7656, 0.6547], ["O", 0.3157, 0.0692, 0.5093], ["O", 0.0863, 0.1901, 0.4559], ["O", 0.0949, 0.6045, 0.255], ["O", 0.6684, 0.9777, 0.3828], ["O", 0.0861, 0.3185, 0.7345], ["O", 0.3813, 0.6429, 0.2315], ["Ga", 0.8084, 0.4881, 0.6011], ["Ga", 0.8177, 0.0795, 0.716], ["O", 0.2893, 0.6781, 0.8451], ["O", 0.2979, 0.2196, 0.321], ["Sr", 0.0864, 0.003, 0.1086], ["O", 0.7128, 0.6109, 0.6251], ["Ga", 0.5615, 0.1635, 0.657], ["O", 0.7382, 0.5005, 0.9883], ["Ga", 0.2798, 0.976, 0.394], ["Ga", 0.3613, 0.9344, 0.1534], ["Sr", 0.6203, 0.3524, 0.134], ["Ga", 0.679, 0.9948, 0.5309], ["O", 0.3793, 0.0649, 0.0765], ["O", 0.4712, 0.4148, 0.2736], ["O", 0.2408, 0.2677, 0.9205], ["O", 0.8971, 0.9478, 0.0812], ["Ga", 0.7727, 0.7423, 0.5668], ["Sr", 0.9325, 0.3381, 0.1474], ["O", 0.5051, 0.2431, 0.9862], ["Sr", 0.4869, 0.1316, 0.3924], ["Ga", 0.7599, 0.2721, 0.4831], ["Sr", 0.7527, 0.0781, 0.2264]]}, "structure_after_r2scan": {"lattice_angstrom": [[12.125, -0.038, -0.024], [-0.038, 11.941, 0.021], [-0.024, 0.021, 12.141]], "sites_fractional": [["Ga", 0.7527, 0.5759, 0.1262], ["O", 0.2268, 0.0896, 0.7217], ["O", 0.2534, 0.4816, 0.4281], ["O", 0.4919, 0.5679, 0.5496], ["O", 0.6044, 0.6125, 0.1525], ["O", 0.2944, 0.8336, 0.4504], ["Ga", 0.4, 0.7748, 0.8062], ["Ga", 0.3456, 0.3659, 0.3568], ["O", 0.6656, 0.8487, 0.5867], ["Sr", 0.6062, 0.519, 0.3829], ["O", 0.1388, 0.0035, 0.3344], ["O", 0.0206, 0.4036, 0.3372], ["Sr", 0.3545, 0.0831, 0.8745], ["Sr", 0.7063, 0.3249, 0.8669], ["Sr", 0.9165, 0.6056, 0.3328], ["O", 0.7764, 0.4781, 0.2404], ["O", 0.5736, 0.17, 0.21], ["Sr", 0.4758, 0.7814, 0.5354], ["Sr", 0.4122, 0.3712, 0.8518], ["O", 0.5798, 0.7363, 0.3613], ["Ga", 0.5204, 0.7177, 0.2222], ["Ga", 0.8137, 0.8189, 0.0855], ["O", 0.4026, 0.3481, 0.4985], ["O", 0.7844, 0.2328, 0.0766], ["Ga", 0.9389, 0.3091, 0.7123], ["Ga", 0.0027, 0.6576, 0.6093], ["O", 0.6236, 0.0203, 0.016], ["O", 0.7196, 0.4126, 0.5044], ["O", 0.6965, 0.7877, 0.9821], ["O", 0.9013, 0.2934, 0.5644], ["O", 0.8463, 0.4313, 0.7416], ["O", 0.082, 0.61, 0.7287], ["Sr", 0.8103, 0.0769, 0.9599], ["O", 0.1711, 0.8972, 0.6387], ["Ga", 0.3028, 0.9889, 0.633], ["Ga", 0.5707, 0.5735, 0.681], ["O", 0.5244, 0.7053, 0.7495], ["O", 0.5366, 0.02, 0.5933], ["O", 0.4672, 0.8594, 0.9153], ["Ga", 0.911, 0.8549, 0.7861], ["Ga", 0.153, 0.164, 0.321], ["O", 0.8665, 0.6781, 0.1211], ["Sr", 0.9132, 0.5649, 0.8945], ["O", 0.7927, 0.9479, 0.8028], ["O", 0.5789, 0.4701, 0.789], ["O", 0.2335, 0.863, 0.1242], ["Ga", 0.6988, 0.8355, 0.3436], ["Ga", 0.1495, 0.4838, 0.3111], ["O", 0.9832, 0.9824, 0.7219], ["O", 0.2584, 0.4291, 0.2166], ["Ga", 0.5308, 0.1282, 0.0719], ["Ga", 0.2035, 0.7727, 0.5547], ["Ga", 0.1152, 0.3288, 0.8829], ["Sr", 0.2251, 0.7426, 0.2829], ["O", 0.9654, 0.766, 0.8905], ["Ga", 0.2318, 0.5921, 0.7258], ["O", 0.429, 0.4769, 0.0316], ["O", 0.3862, 0.9745, 0.2938], ["Ga", 0.1231, 0.9888, 0.7704], ["Ga", 0.3572, 0.4917, 0.5508], ["Ga", 0.391, 0.5056, 0.171], ["O", 0.1619, 0.9618, 0.9105], ["Ga", 0.58, 0.8742, 0.0234], ["O", 0.8823, 0.1938, 0.7966], ["O", 0.0994, 0.1927, 0.1821], ["O", 0.3914, 0.8932, 0.7077], ["O", 0.673, 0.1366, 0.7529], ["O", 0.435, 0.2087, 0.7223], ["O", 0.7217, 0.8641, 0.1996], ["O", 0.0207, 0.4036, 0.9655], ["O", 0.0692, 0.739, 0.4961], ["O", 0.8185, 0.0416, 0.5694], ["O", 0.4873, 0.8411, 0.1385], ["O", 0.8131, 0.7683, 0.4229], ["O", 0.6398, 0.1877, 0.5185], ["Sr", 0.2471, 0.2551, 0.6069], ["Ga", 0.9756, 0.2886, 0.4276], ["O", 0.8459, 0.2288, 0.3625], ["Sr", 0.1526, 0.768, 0.9597], ["Sr", 0.9927, 0.9475, 0.517], ["Sr", 0.2914, 0.2595, 0.1136], ["O", 0.2923, 0.6615, 0.6023], ["O", 0.2997, 0.4581, 0.6924], ["Sr", 0.6033, 0.916, 0.7674], ["Sr", 0.5707, 0.6089, 0.9467], ["O", 0.9183, 0.5582, 0.5346], ["O", 0.8985, 0.7682, 0.6543], ["O", 0.316, 0.0678, 0.507], ["O", 0.0932, 0.1997, 0.4555], ["O", 0.0941, 0.6094, 0.2529], ["O", 0.6642, 0.9813, 0.3824], ["O", 0.0861, 0.3183, 0.7363], ["O", 0.3878, 0.6434, 0.2365], ["Ga", 0.8052, 0.4867, 0.6042], ["Ga", 0.8179, 0.0784, 0.7155], ["O", 0.2883, 0.6781, 0.8421], ["O", 0.2985, 0.2201, 0.3198], ["Sr", 0.0878, 0.0038, 0.1075], ["O", 0.7117, 0.6123, 0.6246], ["Ga", 0.5577, 0.1633, 0.6539], ["O", 0.7389, 0.4984, 0.9935], ["Ga", 0.2761, 0.9761, 0.3925], ["Ga", 0.3645, 0.936, 0.1497], ["Sr", 0.6236, 0.3553, 0.1349], ["Ga", 0.6752, 0.0021, 0.5297], ["O", 0.384, 0.0686, 0.0732], ["O", 0.4697, 0.4111, 0.2722], ["O", 0.2428, 0.2661, 0.9207], ["O", 0.8996, 0.9475, 0.0819], ["Ga", 0.7719, 0.7459, 0.5685], ["Sr", 0.9347, 0.3403, 0.1489], ["O", 0.5204, 0.2479, 0.9785], ["Sr", 0.4855, 0.1315, 0.3854], ["Ga", 0.7628, 0.2669, 0.486], ["Sr", 0.753, 0.0816, 0.2265]]}, "run_times": ["r²SCAN and HSE06 on the channel's crystal in our DFT code (4 atoms): 11 s on 16 vCPUs (Intel Xeon).", "melt, quench and vibrations of the glass with PET-MAD, 6 runs (115 atoms): 1,985 to 2,246 s each on 4 vCPUs (AMD EPYC).", "r²SCAN relaxation of the glass in our DFT code, 6 runs (115 atoms): 296 to 980 s each on 16 vCPUs (AMD EPYC, Intel Xeon).", "levels of the glass in our DFT code, once with HSE06 and twice with dielectric-dependent PBE0, 6 runs (115 atoms): 406 to 691 s each on 16 vCPUs (AMD EPYC, Intel Xeon).", "melt and quench of the insulator on the channel with PET-MAD, 10 runs (292 atoms): 521 to 1,755 s each on 16 vCPUs (AMD EPYC, Intel Xeon).", "r²SCAN relaxation of the stack in our DFT code, 10 runs (382 atoms): 406 to 912 s each on 16 vCPUs (Intel Xeon)."]}